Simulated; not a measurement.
{"step": "the O vacancy + H₂ → 2 H on its cations", "site": "a vacancy of O", "place": "0.6 Å into the amorphous SiO₂ from interface 1, amorphous HfO₂ under amorphous SiO₂", "stack": "amorphous HfO₂ on amorphous SiO₂ (model 2)", "series": ["the step the O vacancy + H₂ → 2 H on its cations, at the O vacancy of amorphous SiO₂ in a stack of amorphous HfO₂ on amorphous SiO₂ (model 2), by its depth at interface 1, amorphous HfO₂ under amorphous SiO₂"], "model": "The clean cell has 225 atoms and is 11.0 × 11.0 Å in the plane. It repeats 12 Å of amorphous HfO₂ and 13 Å of amorphous SiO₂, with no vacuum. The periodic stack has 12 Å of amorphous HfO₂ and 13 Å of amorphous SiO₂, with two abrupt interfaces and no hydrogen. Both glasses were melted and quenched together, with walls to keep their cations from mixing, on the learned potential NEP89, and then annealed on the learned potential PET-MAD, while a restraint kept the layers from polarising along the normal. This one was chosen from 12 that r²SCAN relaxed, by their energies, gaps, built-in fields and odd coordinations. r²SCAN aged it by keeping whichever of 630 local disturbances lowered it, and relaxed its atoms and its period at a fixed area. It is one model of many possible local structures.", "method": "Plane-wave PAW DFT in our DFT code, with waves that fade out about a cutoff of 510 eV and end at 561, the one k-point (¼, ¼, ¼) and 0.01 eV of Gaussian smearing. A model of springs sketched routes for this step, with its possible partners and the sides from which they meet. PET-MAD and another learned potential followed those, and proposed 4 routes. The meta-GGA r²SCAN took a single point at each one's top, and relaxed the ends of each, with all atoms free in a fixed lattice. It ran a climbing-image nudged elastic band of five inner images on 3 of them, and the one with about the lowest top is given, with a preference for the named bonds and for low ends. The screened hybrid HSE06 then relaxed that route's ends and band again. The values in the double range-separated hybrid HISS are single points on HSE06's structures. The values in r²SCAN+rVV10 and the GGA RPBE are single points on r²SCAN's structures. The periodic images of each stage's fitted dipole are removed by this study's own model of layered dielectrics. Every functional's start, top and end were solved with a search for lower electronic states. This is one step at one site of one model, and another mechanism can be lower. The energies have no vibrations, tunnelling or temperature.", "known_errors": "Against 10 measured activation energies of H₂'s reaction with dangling bonds and of the H's loss, with zero-point terms, HSE06 was 0.35 eV off on average (16% of their size). That missed our marks, but beat predicting no change between like cases. The others' mean misses were: HISS 0.36 eV (17%), r²SCAN 0.39 eV (18%). At the Si and Ge of a channel, its barriers counted from H₂ in the gas were on average 0.33 eV too low (21%), and its energies to free an H atom 0.48 eV too high (18%). Some of the measured barriers count from H₂ dissolved in the oxide, which could move that first error by 0.1 eV (6%) either way. Those are all in Si, SiGe, SiC or SiO₂, and no other material's, passivant's or step's energy was checked. In 162 cases drawn at random, a wider search from another seed found a top over 0.1 eV lower in r²SCAN for 11, by up to 1.05 eV (65% of its barrier). In 124 cases, VASP's r²SCAN barrier on the same structures differed by 0.01 eV on average (0.9%). A site alone was relaxed once from the clean stack's structure, with no search for lower forms. ", "notes": ["In HSE06 and r²SCAN the step between the relaxed ends differs from its name, as Si134–Si155 also breaks."], "conventions": "The reaction energy is the end's less the start's. Each is this route's own local minimum, with the reactants or the products side by side, and their lowest form can lie well under it. Atoms keep their numbers in the clean stack, but for added ones and the site's own H, which follow those, and z runs across the layers. Each near atom is given in one periodic image, so a bond may cross the cell's edge. An IAO charge is an atom's charge in our DFT code's intrinsic atomic orbitals.", "bonds_in_HSE06": {"broken": ["Hf21–O185", "Hf25–O199", "Si134–Si155", "H226–H227"], "formed": ["Hf25–H227", "Si134–H226", "Si155–H227"]}, "barrier_eV": {"HSE06": 2.2, "HISS": 2.33, "r²SCAN": 2.21, "r²SCAN+rVV10": 2.2, "RPBE": 2.06}, "reverse_barrier_eV": {"HSE06": 2.57, "HISS": 2.8, "r²SCAN+rVV10": 2.57, "RPBE": 2.3}, "reaction_energy_eV": {"HSE06": -0.37, "HISS": -0.47, "r²SCAN": -0.39, "r²SCAN+rVV10": -0.37, "RPBE": -0.24}, "eV over the neutral site alone and H₂ in the gas": {"start": {"HSE06": 0.4, "HISS": 0.34, "r²SCAN": 0.33, "r²SCAN+rVV10": 0.22, "RPBE": 0.71}, "end": {"HSE06": 0.03, "HISS": -0.13, "r²SCAN": -0.06, "r²SCAN+rVV10": -0.15, "RPBE": 0.47}}, "agreement_of_the_functionals": {"spread_of_the_barrier": "0.27 eV, or 12% of HSE06's barrier", "all_give_the_reaction_energy_one_sign": true}, "paths": {"HSE06": {"distance_along_it_angstrom": [0.0, 0.97, 2.04, 2.97, 4.05, 5.31, 6.5], "uncorrected_energy_eV": [0.0, 0.04, 0.4, 1.35, 2.2, 0.51, -0.37], "lengths_angstrom": {"Hf21–O185": [2.71, 2.71, 2.85, 2.94, 2.98, 3.0, 3.08], "Hf25–O199": [2.17, 2.18, 2.41, 2.88, 3.17, 3.19, 3.35], "Hf25–H226": [3.7, 3.22, 3.31, 3.47, 3.49, 3.45, 3.73], "Hf25–H227": [3.42, 3.03, 2.91, 2.91, 2.85, 2.33, 2.08], "Si134–Si155": [2.39, 2.39, 2.48, 2.76, 3.24, 3.44, 3.6], "Si134–H226": [3.01, 2.73, 2.43, 2.22, 1.89, 1.47, 1.46], "Si155–H227": [3.88, 3.2, 2.75, 2.29, 1.56, 1.48], "H226–H227": [0.74, 0.74, 0.74, 0.74, 0.79, 1.47, 2.03]}}, "r²SCAN": {"distance_along_it_angstrom": [0.0, 1.3, 2.66, 3.91, 4.77, 5.64, 6.59], "uncorrected_energy_eV": [0.0, 0.11, 1.17, 2.21, 1.55, -0.17, -0.39], "lengths_angstrom": {"Hf21–O185": [2.73, 2.76, 2.93, 2.97, 2.99, 3.02, 3.08], "Hf25–O199": [2.18, 2.23, 2.86, 3.18, 3.2, 3.25, 3.35], "Hf25–H226": [3.68, 3.2, 3.41, 3.47, 3.39, 3.51, 3.74], "Hf25–H227": [3.37, 2.91, 2.92, 2.84, 2.54, 2.09, 2.08], "Si134–Si155": [2.39, 2.41, 2.74, 3.27, 3.41, 3.54, 3.61], "Si134–H226": [2.97, 2.57, 2.31, 1.9, 1.55, 1.45, 1.46], "Si155–H227": [3.83, 2.97, 2.57, 2.29, 1.78, 1.49, 1.48], "H226–H227": [0.74, 0.74, 0.74, 0.79, 1.13, 1.85, 2.06]}}}, "hydrogen's_vibrations_in_r²SCAN": {"moving_atoms_with_all_others_held": ["H226", "H227"], "harmonic_modes_per_cm": {"start": [226, 263, 404, 453, 642, 4468], "top": ["315i", 518, 694, 878, 1278, 3562], "end": [789, 800, 920, 1196, 2253, 2344], "H₂ in the gas": [4437]}, "zero_point_energy_to_add_eV": {"barrier": {"H": 0.029, "D": 0.021}, "top_over_H₂_in_the_gas": {"H": 0.15, "D": 0.11}, "reverse_barrier": {"H": -0.085, "D": -0.06}, "reaction_energy": {"H": 0.115, "D": 0.081}}}, "rates": {"about": "Estimates as (kT/h) exp(−barrier/kT), with any zero-point term above, and with no entropy or tunnelling. They are for atoms that already lie as at that end, so the supply of a reactant isn't in them. A barrier under 0.15 eV has none, nor has a path with no top between its ends, or an end that is held or that lies over a dip. The isotope ratio is from the harmonic partition functions of the modes above. An error of 0.1 eV is a factor of 18 at 125 °C, and of 6 at 400 °C.", "forward at 125 °C": {"log10_per_second": {"HSE06": -15.3, "HISS": -16.9, "r²SCAN": -15.4, "r²SCAN+rVV10": -15.3, "RPBE": -13.5}, "spread_in_decades": 3.4, "rate_over_that_with_D_for_every_moving_H": 1.4}, "forward at 400 °C": {"log10_per_second": {"HSE06": -3.5, "HISS": -4.5, "r²SCAN": -3.6, "r²SCAN+rVV10": -3.5, "RPBE": -2.5}, "spread_in_decades": 2.0, "rate_over_that_with_D_for_every_moving_H": 1.5}, "reverse at 125 °C": {"log10_per_second": {"HSE06": -18.5, "HISS": -21.4, "r²SCAN": -18.9, "r²SCAN+rVV10": -18.5, "RPBE": -15.1}, "spread_in_decades": 6.3, "rate_over_that_with_D_for_every_moving_H": 1.9}, "reverse at 400 °C": {"log10_per_second": {"HSE06": -5.5, "HISS": -7.2, "r²SCAN": -5.7, "r²SCAN+rVV10": -5.5, "RPBE": -3.4}, "spread_in_decades": 3.8, "rate_over_that_with_D_for_every_moving_H": 1.5}}, "electrons_in_HSE06": {"gap of amorphous HfO₂, eV": 5.55, "start": {"iao_charges": {"H226": 0.03, "H227": -0.03, "Si155": 1.31, "Si134": 1.38, "Hf25": 1.57}, "localised orbitals over the valence edge of amorphous HfO₂": [{"eV": 0.33, "spin": "both", "filling": 1.0, "largest_shares": {"Si155": 0.19, "Si134": 0.16, "O65": 0.1, "O199": 0.09}}]}, "top": {"iao_charges": {"H226": 0.1, "H227": 0.0, "Si155": 1.09, "Si134": 1.7, "Hf25": 1.41}, "localised orbitals over the valence edge of amorphous HfO₂": [{"eV": 1.83, "spin": "both", "filling": 1.0, "largest_shares": {"Si155": 0.32, "O199": 0.11, "Hf25": 0.11, "H227": 0.1}}, {"eV": 5.87, "spin": "both", "filling": 0.0, "largest_shares": {"Si134": 0.17, "H227": 0.12, "H226": 0.07, "O65": 0.07}}]}, "end": {"iao_charges": {"H226": -0.2, "H227": -0.22, "Si155": 1.62, "Si134": 1.52, "Hf25": 1.54}}}, "ends_in_HSE06": {"start": [{"atom": "H226", "bonds_angstrom": {"H227": 0.739}}, {"atom": "H227", "bonds_angstrom": {"H226": 0.739}}, {"atom": "Si155", "bonds_angstrom": {"O199": 1.608, "O71": 1.612, "O78": 1.695, "Si134": 2.386}, "bond_angles_degrees": [103.4, 106.0, 109.1, 109.5, 111.4, 117.0]}, {"atom": "Si134", "bonds_angstrom": {"O65": 1.604, "O48": 1.609, "O195": 1.615, "Si155": 2.386}, "bond_angles_degrees": [103.9, 103.9, 108.1, 110.0, 111.8, 118.5]}, {"atom": "Hf25", "bonds_angstrom": {"O185": 1.99, "O42": 2.092, "O195": 2.141, "O120": 2.164, "O199": 2.173, "O43": 2.176, "O161": 2.253}}], "end": [{"atom": "H226", "bonds_angstrom": {"Si134": 1.457}}, {"atom": "H227", "bonds_angstrom": {"Si155": 1.481, "Hf25": 2.08}, "bond_angles_degrees": [125.4]}, {"atom": "Si155", "bonds_angstrom": {"H227": 1.481, "O199": 1.561, "O71": 1.602, "O78": 1.676}, "bond_angles_degrees": [104.4, 104.6, 105.1, 107.6, 113.8, 119.9]}, {"atom": "Si134", "bonds_angstrom": {"H226": 1.457, "O65": 1.605, "O48": 1.616, "O195": 1.619}, "bond_angles_degrees": [105.4, 105.6, 107.9, 108.3, 114.4, 115.5]}, {"atom": "Hf25", "bonds_angstrom": {"O185": 2.002, "H227": 2.08, "O120": 2.096, "O42": 2.114, "O161": 2.119, "O43": 2.126, "O195": 2.137}}]}, "near_atoms_in_HSE06_angstrom": {"start": {"H227": [-1.56, -1.29, 0.02], "H226": [-1.08, -1.83, 0.19], "Si134": [1.48, -0.32, -0.31], "Si155": [0.6, 1.9, -0.43], "O195": [0.83, -1.06, -1.58], "O71": [0.08, 2.56, 0.95], "O93": [-0.95, 0.45, 2.13], "O48": [1.21, -1.18, 1.03], "Hf25": [-0.36, 0.24, -2.79], "Si148": [-0.74, 2.03, 2.22], "O65": [3.05, -0.13, -0.59], "O42": [-1.53, -1.47, -2.5], "O43": [0.86, -2.41], "O196": [-3.24, -0.45, 1.2], "Si121": [-2.25, -0.46, 2.45], "O199": [-0.54, 2.01, -1.55], "O213": [-0.23, -3.61, -0.82], "O78": [1.94, 2.82, -0.91], "Si132": [1.67, -2.04, 2.3], "O77": [-1.74, -1.95, 2.74], "O157": [0.75, -1.67, 3.58], "O161": [1.29, 1.65, -3.38], "Hf10": [-0.01, -2.92, -2.65], "O120": [0.48, -1.32, -4.03], "Hf34": [-3.4, -0.8, -2.84], "O185": [-0.86, 1.24, -4.45], "Hf21": [-2.39, 2.81, -2.86], "Hf2": [4.44, -0.47, -1.9], "Si146": [2.11, 4.45, -0.56], "O212": [0.61, 4.96, -0.62], "Hf1": [0.48, 2.82, -4.88]}, "top, those over 0.1 Å from the start": {"H227": [0.0, 0.0, 0.0], "H226": [-0.05, -0.55, 0.56], "Si134": [1.58, -0.79, -0.37], "Si155": [0.24, 2.13, -0.81], "O195": [1.03, -1.26, -1.75], "O71": [0.07, 2.25, 0.83], "O93": [-0.96, 0.3, 2.24], "O48": [1.52, -1.8, 0.85], "Hf25": [-0.23, 0.25, -2.83], "Si148": [-0.75, 1.89, 2.15], "O65": [2.92, 0.02, -0.52], "O42": [-1.48, -1.41, -2.4], "O43": [-2.19, 0.96, -2.36], "Si121": [-2.29, -0.58, 2.47], "O199": [-0.92, 3.03, -1.46], "O213": [-0.28, -3.45, -0.81], "O78": [1.78, 2.92, -1.0], "Si132": [1.83, -2.25, 2.37], "O77": [-1.79, -2.09, 2.73], "O157": [0.72, -1.72, 3.43], "O161": [1.25, 1.75, -3.32], "Hf34": [-3.31, -0.66, -2.82], "O185": [-0.74, 1.19, -4.52], "Hf21": [-2.4, 2.98, -2.8], "Hf2": [4.42, -0.37, -1.87], "O212": [0.64, 5.18, -0.6]}, "end, those over 0.1 Å from the start": {"H227": [0.13, 1.04, -0.97], "H226": [0.98, 0.22, 0.68], "Si134": [1.65, -0.74, -0.19], "Si155": [0.14, 2.49, -0.65], "O71": [-0.03, 2.55, 0.94], "O93": [-0.99, 0.35, 2.08], "O48": [1.77, -2.1, 0.68], "Hf25": [-0.23, 0.22, -2.84], "Si148": [-0.83, 1.94, 2.19], "O43": [-2.15, 0.98, -2.38], "O199": [-1.03, 3.15, -1.44], "O213": [-0.31, -3.43, -0.75], "O78": [1.72, 2.97, -0.94], "Si132": [1.89, -2.35, 2.27], "O77": [-1.81, -2.05, 2.72], "O157": [0.73, -1.73, 3.22], "O161": [1.19, 1.76, -3.2], "Hf34": [-3.31, -0.64, -2.84], "O185": [-0.7, 1.13, -4.56], "Hf21": [-2.45, 2.99, -2.85], "Si146": [2.09, 4.55, -0.55], "O212": [0.63, 5.19, -0.56]}}, "other_routes_in_r²SCAN": ["Its top lies 0.08 eV over the given one's, and in it Si134–Si155 also breaks, Si155–H227 also forms and Si155–H226 doesn't change as named.", "Its top lies 0.08 eV over the given one's, and in it Si134–Si155 also breaks."], "run_times": ["r²SCAN relaxation in our DFT code (225 atoms): 92 s on 16 vCPUs (AMD EPYC).", "r²SCAN single point with a search for lower states in our DFT code, 5 runs (224 to 226 atoms): 206 to 729 s each on 16 vCPUs (AMD EPYC, Intel Xeon 6975P-C).", "sketches of the reaction's routes from a model of springs: 4 s on 2 vCPUs (AMD EPYC).", "searches for saddles and their ends with a learned potential, and not DFT (226 atoms): 13 s on one shared H100.", "r²SCAN single point in our DFT code, 4 runs (226 atoms): 87 to 144 s each on 16 vCPUs (AMD EPYC 9755, Intel Xeon, Intel Xeon 6975P-C).", "r²SCAN relaxation of a reaction's end in our DFT code, 9 runs (224 to 226 atoms): 126 to 347 s each on 16 vCPUs (AMD EPYC, AMD EPYC 9755, Intel Xeon, Intel Xeon 6975P-C).", "search of the reaction's routes with the learned potential PET-MAD (226 atoms): 809 s on 16 vCPUs (Intel Xeon).", "r²SCAN elastic band in our DFT code, 3 runs (226 atoms): 974 to 2,159 s each on 16 vCPUs (AMD EPYC, Intel Xeon).", "HSE06 relaxation in our DFT code (225 atoms): 489 s on 16 vCPUs (AMD EPYC).", "HSE06 single point with a search for lower states in our DFT code (225 atoms): 54 s on one H200.", "HSE06 relaxation of a reaction's end in our DFT code, 2 runs (226 atoms): 509 to 664 s each on 16 vCPUs (AMD EPYC, Intel Xeon).", "HSE06 elastic band in our DFT code (226 atoms): 5,219 s on 32 vCPUs (AMD EPYC).", "HSE06 single point with a search for lower states in our DFT code, 4 runs (224 to 226 atoms): 48 to 49 s each on one H100.", "HSE06 relaxation of a reaction's end in our DFT code (224 atoms): 22 s on one H100.", "HISS single point with a search for lower states in our DFT code, 4 runs (224 to 226 atoms): 65 to 71 s each on one H100.", "HISS single point with a search for lower states in our DFT code (225 atoms): 68 s on one H200.", "RPBE single point with a search for lower states in our DFT code, 5 runs (224 to 226 atoms): 118 to 197 s each on 16 vCPUs (AMD EPYC, Intel Xeon, Intel Xeon 6975P-C).", "r²SCAN+rVV10 single point with a search for lower states in our DFT code, 5 runs (224 to 226 atoms): 133 to 430 s each on 16 vCPUs (AMD EPYC, Intel Xeon).", "r²SCAN displacements of hydrogen in our DFT code, 3 runs (226 atoms): 361 to 635 s each on 16 vCPUs (AMD EPYC, Intel Xeon)."]}